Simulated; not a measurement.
{"formula": "NaSnP", "space_group": "P6_3mc", "property": "Raman spectrum", "method": {"name": "harmonic modes at Γ, from force constants by displacements in r²SCAN+rVV10, and Born charges and Raman tensors by perturbation theory in r²SCAN, with Placzek's formula for a powder's areas at 532 nm and 300 K, off resonance", "program": "The DFT code, with our own scripts for the modes, their symmetries and their areas", "known_error": "In our tests on 40 insulators, half of 110 measured Raman lines were met within 1.4%, and nine in ten within 7%; the line of largest area was the one that is measured strongest in 8 of 10 crystals (whose spectra we took from memory), and no efficiency was set against a measured one."}, "notes": ["Strongest means of largest area. Widths aren't calculated, and a narrow line may stand taller.", "Only a few kinds of bond are examined in naming a mode's motion, so it may also stretch others.", "Polar modes are given at their transverse frequencies, with only the Raman area that is scattered within about 15 cm⁻¹ of those. Their longitudinal and oblique waves scatter at other frequencies, and are left out of the lines, the total and the shares.", "Stability away from Γ wasn't calculated.", "The values leave out spin–orbit coupling."], "caution": "Some of these results are doubtful; see the notes after them.", "values": {"lines_allowed_by_symmetry": 7, "strongest_line_cm-1": 313, "strongest_line_percent_of_area": 52, "strongest_line_efficiency_1e-9_per_cm_per_sr": 1300, "total_efficiency_1e-9_per_cm_per_sr": 2500, "lines": [{"frequency_cm-1": 40, "symmetry": "E2", "area_percent_of_strongest": null, "kinetic_energy_and_motion": "Sn 76%, P 19%"}, {"frequency_cm-1": 106, "symmetry": "E2", "area_percent_of_strongest": 35, "kinetic_energy_and_motion": "Na 94%"}, {"frequency_cm-1": 113, "symmetry": "E1", "area_percent_of_strongest": 5, "kinetic_energy_and_motion": "Na 86%"}, {"frequency_cm-1": 164, "symmetry": "A1", "area_percent_of_strongest": 24, "kinetic_energy_and_motion": "Na 87%"}, {"frequency_cm-1": 272, "symmetry": "E1", "area_percent_of_strongest": 9, "kinetic_energy_and_motion": "P 81%, Sn 18%; stretches Sn–P"}, {"frequency_cm-1": 273, "symmetry": "E2", "area_percent_of_strongest": 18, "kinetic_energy_and_motion": "P 81%, Sn 18%; stretches Sn–P"}, {"frequency_cm-1": 313, "symmetry": "A1", "area_percent_of_strongest": 100, "kinetic_energy_and_motion": "P 79%, Sn 21%; stretches Sn–P"}], "optical_modes_by_where_symmetry_allows_them": {"Raman": "3E2", "Raman and infrared": "2A1 + 2E1", "neither Raman nor infrared": "3B1"}, "mean_electronic_permittivity": 9.0}, "structure": {"cell": {"a": 3.887, "c": 11.529}, "sites": [["Na", "2b", "1/3", "2/3", 0], ["Sn", "2a", 0, 0, 0.2215], ["P", "2b", "1/3", "2/3", 0.3353]], "relaxed_in": "r²SCAN+rVV10", "starting_structure": "a calculated one from the Materials Project"}, "ground_state": {"method": "r²SCAN+rVV10", "program": "dft", "energy_above_hull_meV_per_atom": 0, "magnetic_order": "none"}, "notes_on_the_results": {"notes": ["Its lines under 50 cm⁻¹ aren't counted among the strongest, in the shares or in the efficiencies. They lie close to the laser's own line, and their areas go nearly as the inverse square of an unsure frequency. As calculated, and in percent of the strongest line above 50 cm⁻¹, the area is 3 at 40 cm⁻¹.", "In the vibration at 313 cm⁻¹, with the largest move of an atom taken as 0.1 Å, the first-order changes of length include +0.06 Å for Sn–P (2.60 Å long) and −0.06 Å for Na–P (2.94 Å long).", "With a least direct gap of only 1.61 eV in r²SCAN+rVV10, the Raman strengths are rough, and in our test a gap of 1.2 eV gave ZnO the wrong strongest line. They grow fast as a gap narrows, so any error in the gap shows in them, and a laser of 2.33 eV that is near the real gap, or above it, gives other strengths, by resonance.", "The remaining notes are on the crystal's structure and ground state.", "At its size, the gap in r²SCAN+rVV10 is typically 20 to 40% too narrow, by our tests, and can be under half the real one."]}, "run_times": {"this_property": ["r²SCAN+rVV10 finite-difference Γ-point phonons with their ground state (6 atoms, 147 k-points): 9 s on 16 vCPUs (AMD EPYC).", "r²SCAN DFPT permittivity and Born charges with their ground state (6 atoms, 147 k-points, 243-point k-mesh for the density and further k-points of its own for the field's response): 42 s on 4 vCPUs (AMD EPYC).", "r²SCAN DFPT Raman tensors and χ⁽²⁾ with their ground state (6 atoms, 72 k-points, 484-point k-mesh for the density and further k-points of its own for the field's response): 3.5 min on 16 vCPUs (Intel Xeon).", "Together these used 60 vCPU-minutes."]}}